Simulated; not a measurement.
{"formula": "C16H8O10Sc2", "space_group": "I4_122", "property": "Bader charges", "method": {"name": "r²SCAN+rVV10, with Bader's analysis of the density", "program": "our DFT code", "known_error": "In our tests on over 100 crystals, our DFT code's and VASP's mean charges of an element differed by 0.01 e in the median, and by about 0.3 e at most, in perchlorates, where our DFT code's match a calculation with all the electrons."}, "notes": ["Sites are numbered by element in the order of the structure's list, and are given only where an element's atoms differ by 0.05 e or more.", "A Bader charge is not an oxidation state: in a salt it's usually smaller, and in an alloy it also counts how the atoms share the space.", "Our own script averages the atoms' charges, and gives any maximum of the density on a bond between two like atoms of a non-metal or metalloid to those atoms.", "The remaining notes are on the crystal's structure and ground state.", "The gap in r²SCAN+rVV10 is typically 20 to 30% too narrow, by our tests."], "values": {"mean_charges_e": {"Sc": 2.2, "H": 0.21, "C": 0.42, "O": -1.28}, "charges_of_unlike_sites_e": {"H1": 0.11, "H2": 0.58, "H3": 0.08, "C1": -0.01, "C2": 0.01, "C3": -0.03, "C4": -0.01, "C5": 1.72}, "mean_basin_volumes_Å3": {"Sc": 8.5, "H": 5.6, "C": 9.5, "O": 16.9}}, "structure": {"cell": {"a": 15.372, "c": 12.447}, "sites": [["Sc", "8e", 0.1836, 0.8164, 0], ["H", "8c", 0, 0, 0.1279], ["H", "8f", 0.693, 0.25, 0.125], ["H", "16g", 0.0636, 0.6245, 0.8254], ["C", "8c", 0, 0, 0.2148], ["C", "8c", 0, 0, 0.4407], ["C", "16g", 0.0365, 0.5689, 0.8669], ["C", "16g", 0.038, 0.5682, 0.9788], ["C", "16g", 0.082, 0.6403, 0.0377], ["O", "8f", 0.7555, 0.25, 0.125], ["O", "16g", 0.0995, 0.7087, 0.9862], ["O", "16g", 0.1006, 0.6277, 0.1352]], "relaxed_in": "r²SCAN+rVV10", "starting_structure": "a measured one from the Crystallography Open Database"}, "ground_state": {"method": "r²SCAN+rVV10", "program": "our DFT code", "energy_above_hull_meV_per_atom": 170, "magnetic_order": "none"}, "notes_on_the_results": {"notes": ["The basins leave out 48% of the cell, where the density is under 0.001 electrons per bohr³."]}, "run_times": {"this_property": ["Our DFT code, r²SCAN+rVV10 single point with Bader charges (72 atoms, 3×3×3 k-mesh): 51 s on 16 vCPUs (AMD EPYC)."]}}